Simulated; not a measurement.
{"formula": "Mn3FeCo4", "space_group": "P4/mmm", "property": "plasma frequency and Fermi velocity", "method": {"name": "r²SCAN", "program": "The DFT code and BoltzTraP2 26.3.1", "known_error": "In our tests on 28 metals, its plasma frequencies missed the measured ones by 13% in the median and were mostly too high, most of all in the magnets Fe and FeSn, at 1.7 and 2.6 times the measured."}, "notes": ["BoltzTraP2 interpolated the bands from 3570 irreducible k-points. The sums over the Fermi surface are at 300 K, without spin–orbit coupling. The plasma frequency is Drude's, unscreened. All electrons are taken to have one mean free path λ, which isn't calculated. Correlations that make electrons heavier are left out.", "These are the figures of the magnetic order that is given, and can change much with that order.", "The remaining notes are on the crystal's structure and ground state.", "r²SCAN puts the magnetic metals Cr, Fe and Co too low in energy beside many of their compounds, so one that has been made can seem unstable, most of all where that element is among its competing phases.", "r²SCAN can give a metal moments that are too large, or that the real one lacks, and can choose the wrong order.", "r²SCAN's large moments on Mn made several metals' volumes over 5% too large in our tests."], "structure": {"cell": {"a": 2.84, "c": 11.39}, "sites": [["Mn", "1a", 0, 0, 0], ["Mn", "2g", 0, 0, 0.2495], ["Fe", "1b", 0, 0, 0.5], ["Co", "2h", 0.5, 0.5, 0.1241], ["Co", "2h", 0.5, 0.5, 0.3789]], "relaxed_in": "r²SCAN", "starting_structure": "a calculated one from the Alexandria database"}, "values": {"plasma_frequency_eV": 4.02, "rms_fermi_velocity_1e5_m_per_s": 3.4, "resistivity_times_mean_free_path_1e-16_ohm_m2": 12.4, "lowest_plasma_frequency_eV": 4.01, "highest_plasma_frequency_eV": 4.05, "resistivity_times_mean_free_path_along_best_axis_1e-16_ohm_m2": 11.8, "resistivity_times_mean_free_path_along_worst_axis_1e-16_ohm_m2": 14.0, "spin_polarisation_of_current_percent": 85}, "ground_state": {"method": "r²SCAN", "program": "dft", "energy_above_hull_meV_per_atom": 48, "magnetic_order": "ferromagnetic"}, "notes_on_the_results": {"notes": ["The plasma frequency is 4.01 eV in the ab plane and 4.05 along c, with a root mean square of 4.02.", "The resistivity times λ is 11.8 × 10⁻¹⁶ Ω m² in the ab plane and 14.0 along c, with a harmonic mean of 12.4.", "The mean plasma frequency is 3.87 eV for the majority spin and 1.12 eV for the minority spin, which add in squares. In these sums the two spins have 0.55 and 0.06 states per eV and atom, with root-mean-square velocities of 3.45 and 2.96 × 10⁵ m/s. With one relaxation time, the current's spin polarisation is 85%, in favour of the majority spin."]}, "run_times": {"this_property": ["r²SCAN single point with band energies, 19 runs (8 atoms, 864 k-points, spin-polarised): from 10 s (bands at 90 k-points) to 23 s (bands at 446 k-points) on 16 vCPUs (AMD EPYC), summing to 5.8 min.", "BoltzTraP2, band interpolation and Boltzmann transport, 4 runs (8 atoms): from 10 s (16 bands, 207 irreducible k-points) to 22 s (16 bands, 1,309 irreducible k-points) on 4 vCPUs (Intel Xeon), summing to 58 s.", "BoltzTraP2, band interpolation and Boltzmann transport (8 atoms, 16 bands, 3,570 irreducible k-points): 67 s on 32 vCPUs (AMD EPYC).", "Together these used 2.2 vCPU-hours."]}}